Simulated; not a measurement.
{"formula": "Ca6PbO8", "space_group": "Fm-3m", "property": "band gap", "method": {"name": "HSE06, without phonons or spin–orbit coupling, but for the values that name the coupling", "program": "dft", "known_error": "In our tests on 150 semiconductors to which it gave 1 to 4 eV, HSE06 missed the measured gap by 0.3 eV on average, and was up to about 1 eV too narrow in ionic ones."}, "notes": ["The change that spin–orbit coupling makes to the gap is from HSE06 made self-consistent with it."], "values": {"band_gap_eV": 3.35, "gap_type": "indirect", "valence_top_at": "X", "conduction_bottom_at": "Γ", "least_direct_gap_eV": 3.45, "least_direct_gap_at": "Γ", "band_gap_with_spin_orbit_eV": 3.36, "least_direct_gap_with_spin_orbit_eV": 3.46}, "structure": {"cell": {"a": 9.59}, "sites": [["Ca", "24d", 0, 0.25, 0.25], ["Pb", "4a", 0, 0, 0], ["O", "8c", 0.25, 0.25, 0.25], ["O", "24e", 0.2293, 0, 0]], "relaxed_in": "r²SCAN", "starting_structure": "a calculated one from the Alexandria database"}, "ground_state": {"method": "r²SCAN", "program": "dft", "energy_above_hull_meV_per_atom": 25, "band_gap_eV": 2.48, "band_gap_with_spin_orbit_eV": 2.48, "magnetic_order": "none"}, "run_times": {"this_property": ["HSE06 single point, 2 runs (15 atoms): 12 s (16 k-points) and 16 s (4×4×4 k-mesh) on 16 vCPUs.", "HSE06+SOC single point (15 atoms, 16 k-points): 23 s on 16 vCPUs (AMD EPYC).", "Together these used 14 vCPU-minutes."]}}